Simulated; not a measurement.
{"kind": "a ferroelectric domain wall's energy and its barrier to moving", "material": "HfO₂", "phase": "the polar orthorhombic phase (Pca2₁), with its long axis a, its polar and spacer layers of oxygen stacked along b, and its polar axis c. Its non-polar parent is taken as the cubic fluorite", "condition": "a bulk crystal strained across its polar axis, by 0% along a and −1.5% along b, with c relaxed, as in a film", "wall": "180° wall on (010), with the tetragonal pattern reversed and the polar layers shifted by half a cell", "domains": "B is A under the operation (−a,−b,−c) about a cation's site of the cubic fluorite. The tetragonal pattern is the oxygen columns' alternating shift along a.", "route": "As the wall moves, each oxygen stays within its own tetrahedron of cations.", "method": "Plane-wave PAW DFT at 0 K, with no applied field and no zero-point energy, in our DFT code, whose builds are named with the runs below. The main method is r²SCAN+rVV10, on whose forces the structures were relaxed. The periodic cell has 132 sites and two walls, and is 54 Å long. Its first two vectors are the single domain's, and its third was free, under that domain's own stress, so that the energies are enthalpies. The two domains were joined at a plane and relaxed. After a first, narrower search, the learned potential PET-MAD relaxed 180 shaken or shifted copies of one wall, in 2 rounds that each began from the lowest form so far. DFT relaxed 2 forms, that of the first search included, each with the second wall made an image of the first, and the wall's energy is half of the cell's excess. A form was barred if it changed the middle of a domain, moved the wall, left over 11.5 Å with no polar row, had a monoclinic layer or reversed the polarisation more than once. The step is a climbing elastic band of 21 images, on which one wall moves by 4.94 Å to its next like place, everywhere at once. PET-MAD relaxed 12 starting paths, and DFT 2 of them, with steps that the potential proposed. For those starts and steps, a rough term for long-range electric fields was added to the potential. r²SCAN and PBEsol each relaxed the main method's form again, on its own relaxed crystal's lattice, and its band too if that form lasted. The values in LDA and HSE06 are single points on the main method's structures, stretched to each one's own lattice, which tend to agree better than separate relaxations would. Our DFT code's energies are on a 4×4×1 k-mesh through Γ, where the relaxations had it shifted, at a cutoff of 540 eV (510 in HSE06). Its search for lower electronic states was on for each of those points, which were closed shells, without spin. A real wall moves far more easily, by small nuclei and with the help of heat.", "numerical_checks": "In a few early wurtzites and PbTiO₃, VASP's wall energies and barriers on the same structures lay within 3% of these. In 19 walls a search three times as wide changed no energy by over 0.1%, and lowered no barrier by over 3.4 mJ/m² (7%). In short cells of 17 wurtzites and PbTiO₃ the RPA's wall energies lay 3 to 14% over r²SCAN's, and its barriers within 9%. In AgI, CuI and CuBr its energies were 25 to 290% higher, and its barriers up to 41%. In nine fluorites its energies lay within 3%, but for the Pbca wall's, which were about 10 mJ/m² (35 to 71%) lower, and its barriers were up to 54% higher. In longer cells GaN's values moved by under 1%, and the energy and barrier of PbTiO₃'s 90° wall by 1.5 and 11%.", "series": ["The 180° wall on (010), with the tetragonal pattern reversed and the polar layers shifted by half a cell, moving so that each oxygen stays within its own tetrahedron of cations, in bulk HfO₂ that is strained across its polar axis, changing the strain along b"], "lab_check": "No measured wall energy, barrier or binding energy was found for HfO₂ or ZrO₂, so these values are unchecked. Of the first twelve 180° walls calculated in Hf₀.₅Zr₀.₅O₂, the main method's lowest is the one that is locally Pbca, which is the one that has been imaged (PMC8814215). That is a weak test, since earlier calculations agree. A preprint's line scans find more La at two of HfO₂'s walls than in the domains (arXiv:2603.15041), and our mark, set beforehand, was that La paired with a vacancy binds by over 0.05 eV at more than half of the walls. It does so at four of the six that were calculated, one of them by only 0.07 eV, and the other two give no binding, since the vacancy hops. That too is weak, as it tests only a sign, and our rule for telling a hop was settled after those runs.", "doubts": ["A step of this wall has several routes, often within about a tenth of each other, which the methods rank differently. All follow the main method's here, so another's own barrier can be lower, the LDA's perhaps by a third.", "Some of these results are doubtful; see the notes after them."], "barrier_to_one_step_mJ_per_m2": {"r²SCAN+rVV10": 438.9, "r²SCAN": 415.3, "PBEsol": 425.4, "LDA": 476.3, "HSE06": 402.2}, "frame": "The wall lies in the xy plane, with the domain A above it and B below, and a step moves it upwards, so that B grows. From the non-polar parent, A's cations are shifted against its anions towards +x, and B's towards −x, and at a 90° wall both towards +z as well. A row is a line of atoms along x.", "in_r²SCAN+rVV10": {"single_domain": {"lattice_Å": {"a": 5.231, "b": 4.942, "c": 5.069}, "tensile_stress_GPa": {"a": -1.9, "b": -5.6, "c": 0.0}, "change_of_polarisation_as_the_wall_passes_by_Berry_phases_µC_per_cm2": 113.0}, "expansion_across_the_wall_pm": 6, "offset_of_A's_cation_lattice_from_B's_along_x_and_y_pm": [-25, 0], "form": "The wall has split in two. The polarisation reverses across one spacer layer, as in the antipolar phase (Pbca), and the extra layer lies within one domain, between polar layers of the same sign.", "rows_across_the_wall": {"columns": "element, height above the wall (Å), shift along x (Å) from the middle of its four cations in the cubic parent", "rows": ["O -8.4 0.593", "O -8.4 0.595", "O -5.9 -0.004", "O -5.9 -0.005", "O -3.5 0.615", "O -3.5 0.626", "O -1.0 0.016", "O -1.0 -0.018", "O 1.5 -0.604", "O 1.5 -0.568", "O 3.9 0.006", "O 3.9 -0.033", "O 6.4 -0.332", "O 6.4 -0.045", "O 8.9 -0.456", "O 8.9 -0.512"]}, "bonds_and_charges": {"about": "An ion's neighbours are the counter-ions within 1.27 times the mean of its three shortest bonds.", "in_a_domain": {"Hf": {"ions_by_number_of_neighbours": {"7": 4}, "shortest_mean_longest_bond_Å": [2.017, 2.137, 2.213], "least_and_most_Bader_charge": [2.73, 2.73]}, "O": {"least_and_most_Bader_charge": [-1.37, -1.36]}}, "within_2.9_Å_of_the_wall": {"Hf": {"ions_by_number_of_neighbours": {"7": 6}, "shortest_mean_longest_bond_Å": [2.007, 2.138, 2.264], "least_and_most_Bader_charge": [2.73, 2.73]}, "O": {"least_and_most_Bader_charge": [-1.37, -1.35]}}, "the_same_at_the_top_of_the_step": {"Hf": {"ions_by_number_of_neighbours": {"6": 1, "7": 5}, "shortest_mean_longest_bond_Å": [1.991, 2.141, 2.552], "least_and_most_Bader_charge": [2.71, 2.74]}, "O": {"least_and_most_Bader_charge": [-1.39, -1.34]}}}, "step": {"wall's_area_in_the_cell_Å2": 26.5, "images'_energies_meV": [0, 38, 163, 163, 314, 140, 290, 492, 653, 707, 726, 722, 725, 725, 715, 469, 394, 225, 159, 183, 116, 27, -2], "share_of_the_step's_dipole_by_formal_charges": [0.0, 0.04, -0.03, -0.07, 0.04, 0.16, 0.15, 0.25, 0.28, 0.39, 0.5, 0.55, 0.58, 0.61, 0.71, 0.85, 0.93, 0.93, 0.93, 0.97, 1.0, 1.05, 1.0], "furthest_move": "O, by 1.79 Å", "order": "The cell's 2 moving rows go partly out of step."}}, "in_r²SCAN": {"lattice_Å": {"a": 5.246, "b": 4.955, "c": 5.084}, "tensile_stress_GPa": {"a": -1.8, "b": -5.6, "c": 0.0}, "change_of_polarisation_as_the_wall_passes_by_Berry_phases_µC_per_cm2": 109.1}, "in_PBEsol": {"lattice_Å": {"a": 5.228, "b": 4.942, "c": 5.068}, "tensile_stress_GPa": {"a": -1.8, "b": -5.3, "c": 0.0}, "change_of_polarisation_as_the_wall_passes_by_Berry_phases_µC_per_cm2": 113.5}, "band_edges": {"about": "On the k-mesh, with the potentials lined up in the middles of the domains.", "r²SCAN+rVV10": {"gap_of_a_single_domain_eV": 4.995, "gap_of_the_cell_with_walls_eV": 4.316, "shifts_of_its_valence_and_conduction_edges_eV": [0.42, -0.26]}, "HSE06": {"gap_of_a_single_domain_eV": 6.129, "gap_of_the_cell_with_walls_eV": 5.416, "shifts_of_its_valence_and_conduction_edges_eV": [0.44, -0.28]}}, "structure_in_r²SCAN+rVV10": {"about": "The atoms within 5.5 Å of the plane where the domains were joined, in Å.", "cell": [[5.069, 0.0, 0.0], [0.0, 5.231, 0.0], [-0.001, 0.0, 54.477]], "atoms": ["Hf 0.160 -0.180 -5.147", "Hf 2.694 2.795 -5.147", "O 2.034 1.956 -3.428", "O 4.568 0.659 -3.428", "O 2.044 4.568 -4.207", "O 4.578 3.277 -4.207", "Hf 0.142 2.433 -2.488", "Hf 2.677 0.182 -2.488", "O 1.397 1.247 -1.124", "O 3.931 1.368 -1.124", "O 1.363 3.989 -1.590", "O 3.897 3.857 -1.590", "Hf 0.085 -0.177 -0.226", "Hf 2.620 2.792 -0.226", "O 0.719 0.678 1.476", "O 3.253 1.937 1.476", "O 0.756 3.297 0.737", "O 3.290 4.549 0.737", "Hf 0.027 2.465 2.425", "Hf 2.561 0.150 2.425", "O 1.328 1.463 3.740", "O 3.862 1.152 3.740", "O 1.289 4.046 3.442", "O 3.823 3.800 3.442", "Hf 0.083 -0.085 4.789", "Hf 2.617 2.700 4.789"]}, "notes_on_the_results": {"doubts": ["In r²SCAN+rVV10: Even after images were added, an atom moves by over 0.45 Å between two on the band's upper part, so a hump could lie between them."]}, "run_times": ["r²SCAN+rVV10 relaxation of the unit cell in our DFT code, with starts or steps proposed by the learned potential PET-MAD, and its Berry phases, 2 runs (12 atoms): 73 to 414 s each on 8 vCPUs (AMD EPYC, Intel Xeon).", "r²SCAN+rVV10 relaxations and elastic bands of a clean wall in our DFT code, with starts or steps proposed by the learned potential PET-MAD and a rough term for long-range fields (132 atoms): 28,365 s on 16 vCPUs (AMD EPYC).", "search for a wall's forms by the learned potential PET-MAD, with a rough term for long-range fields, 2 runs (132 atoms): 675 to 894 s each on 16 vCPUs (AMD EPYC).", "r²SCAN+rVV10 relaxation of a clean wall in our DFT code, with starts or steps proposed by the learned potential PET-MAD, 3 runs (132 atoms): 308 to 496 s each on 16 vCPUs (AMD EPYC, Intel Xeon).", "search for a wall's paths by the learned potential PET-MAD, with a rough term for long-range fields (132 atoms): 1,217 s on 16 vCPUs (Intel Xeon).", "r²SCAN+rVV10 elastic band of a clean wall in our DFT code, with starts or steps proposed by the learned potential PET-MAD and a rough term for long-range fields, 8 runs (132 atoms): 2,422 to 6,949 s each on 16 vCPUs (AMD EPYC, AMD EPYC 9755).", "r²SCAN+rVV10 single points in our DFT code, with a search for lower electronic states (132 atoms): 1,555 s on 16 vCPUs (AMD EPYC 9755).", "LDA relaxation of the unit cell in our DFT code, with starts or steps proposed by the learned potential PET-MAD, and its Berry phases, 2 runs (12 atoms): 55 to 126 s each on 8 vCPUs (AMD EPYC).", "LDA single points in our DFT code, with a search for lower electronic states (132 atoms): 439 s on 16 vCPUs (AMD EPYC 9755).", "HSE06 relaxation of the unit cell in our DFT code, with starts or steps proposed by the learned potential PET-MAD, 2 runs (12 atoms): 63 to 87 s each on 8 vCPUs (AMD EPYC, Intel Xeon).", "HSE06 single points in our DFT code, with a search for lower electronic states (132 atoms): 175 s on one H100.", "r²SCAN relaxation of the unit cell in our DFT code, with starts or steps proposed by the learned potential PET-MAD, and its Berry phases, 2 runs (12 atoms): 61 to 381 s each on 8 vCPUs (AMD EPYC, Intel Xeon).", "r²SCAN relaxations and elastic bands of a clean wall in our DFT code, with starts or steps proposed by the learned potential PET-MAD and a rough term for long-range fields (132 atoms): 24,765 s on 16 vCPUs (Intel Xeon).", "r²SCAN relaxation of a clean wall in our DFT code, with starts or steps proposed by the learned potential PET-MAD, 2 runs (132 atoms): 336 to 558 s each on 16 vCPUs (AMD EPYC 9755).", "r²SCAN elastic band of a clean wall in our DFT code, with starts or steps proposed by the learned potential PET-MAD and a rough term for long-range fields, 2 runs (132 atoms): 4,279 to 8,877 s each on 16 vCPUs (AMD EPYC 9755, Intel Xeon 6975P-C).", "r²SCAN single points in our DFT code, with a search for lower electronic states (132 atoms): 1,295 s on 16 vCPUs (Intel Xeon 6975P-C).", "PBEsol relaxation of the unit cell in our DFT code, with starts or steps proposed by the learned potential PET-MAD, and its Berry phases, 2 runs (12 atoms): 63 to 72 s each on 8 vCPUs (AMD EPYC).", "PBEsol relaxations and elastic bands of a clean wall in our DFT code, with starts or steps proposed by the learned potential PET-MAD and a rough term for long-range fields (132 atoms): 30,121 s on 16 vCPUs (Intel Xeon).", "PBEsol relaxation of a clean wall in our DFT code, with starts or steps proposed by the learned potential PET-MAD, 2 runs (132 atoms): 262 to 422 s each on 16 vCPUs (AMD EPYC 9755).", "PBEsol elastic band of a clean wall in our DFT code, with starts or steps proposed by the learned potential PET-MAD and a rough term for long-range fields, 2 runs (132 atoms): 4,902 to 8,207 s each on 16 vCPUs (AMD EPYC 9755).", "PBEsol single points in our DFT code, with a search for lower electronic states (132 atoms): 253 s on 16 vCPUs (AMD EPYC)."]}